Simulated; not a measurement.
{"formula": "TbSF", "space_group": "P4/nmm", "property": "shifts of the vibrations at Γ with pressure", "method": {"name": "harmonic modes at Γ, from force constants by perturbation theory in r²SCAN, in cells with 2% less and more volume, with the shape and atoms relaxed", "program": "Our DFT code, with our own scripts for the modes and their slopes", "known_error": "In our tests on 14 insulators without moments, half of 62 measured slopes, all under 10 cm⁻¹ per GPa, were met within 0.4, and nine in ten within 1.1."}, "notes": ["A Grüneisen parameter is −d ln ν/d ln V, and a slope is that times the frequency over the bulk modulus, both at zero pressure and 0 K.", "In our tests, two codes' Grüneisen parameters differed by up to 0.15 for lines above 170 cm⁻¹, and mostly by up to 0.4 for those from 90 to 150, and none under 90 was compared. For a line near 90 cm⁻¹ that pressure softens fast, they were −5.9 and −4.4.", "Polar modes are taken at their transverse frequencies.", "Our tests of these vibrations against measurement had no crystal with a partly filled 4f shell in the core.", "The remaining notes are on the crystal's structure and ground state.", "Tb is calculated as trivalent, with its 4f electrons held in the core, so their moment and levels are left out. Its PAW file is pslibrary's, regenerated with an added f projector that was set by agreement with VASP.", "Tb's filled 4f level can really lie above the anions' bands, and narrow the gap greatly.", "The gap in r²SCAN is typically 20 to 30% too narrow, by our tests."], "structure": {"origin_choice": 2, "cell": {"a": 3.791, "c": 6.813}, "sites": [["Tb", "2c", 0.25, 0.25, 0.2265], ["S", "2c", 0.25, 0.25, 0.6459], ["F", "2a", 0.75, 0.25, 0]], "relaxed_in": "r²SCAN", "starting_structure": "a measured one from the Crystallography Open Database"}, "values": {"highest_mode_slope_cm-1_per_GPa": 4.3, "highest_mode_gruneisen_parameter": 1.36, "least_gruneisen_parameter_of_modes_from_50_cm-1": 1.36, "modes": [{"frequency_cm-1": 89, "symmetry": "Eg", "allowed_in": "Raman", "gruneisen_parameter": 2.2, "slope_cm-1_per_GPa": 1.7, "kinetic_energy_and_motion": "Tb 96%"}, {"frequency_cm-1": 161, "symmetry": "A1g", "allowed_in": "Raman", "gruneisen_parameter": 1.7, "slope_cm-1_per_GPa": 2.4, "kinetic_energy_and_motion": "Tb 99%"}, {"frequency_cm-1": 199, "symmetry": "A2u", "allowed_in": "infrared", "gruneisen_parameter": 3.18, "slope_cm-1_per_GPa": 5.4, "kinetic_energy_and_motion": "S 53%, Tb 24%, F 23%"}, {"frequency_cm-1": 202, "symmetry": "Eu", "allowed_in": "infrared", "gruneisen_parameter": 3.01, "slope_cm-1_per_GPa": 5.2, "kinetic_energy_and_motion": "F 71%, Tb 19%; stretches Tb–F"}, {"frequency_cm-1": 220, "symmetry": "Eu", "allowed_in": "infrared", "gruneisen_parameter": 2.13, "slope_cm-1_per_GPa": 4.0, "kinetic_energy_and_motion": "S 75%, F 20%"}, {"frequency_cm-1": 264, "symmetry": "Eg", "allowed_in": "Raman", "gruneisen_parameter": 1.73, "slope_cm-1_per_GPa": 3.9, "kinetic_energy_and_motion": "S 93%"}, {"frequency_cm-1": 278, "symmetry": "B1g", "allowed_in": "Raman", "gruneisen_parameter": 2.14, "slope_cm-1_per_GPa": 5.1, "kinetic_energy_and_motion": "F 100%; stretches Tb–F"}, {"frequency_cm-1": 287, "symmetry": "A1g", "allowed_in": "Raman", "gruneisen_parameter": 1.39, "slope_cm-1_per_GPa": 3.4, "kinetic_energy_and_motion": "S 99%"}, {"frequency_cm-1": 330, "symmetry": "Eg", "allowed_in": "Raman", "gruneisen_parameter": 1.57, "slope_cm-1_per_GPa": 4.4, "kinetic_energy_and_motion": "F 97%; stretches Tb–F"}, {"frequency_cm-1": 370, "symmetry": "A2u", "allowed_in": "infrared", "gruneisen_parameter": 1.36, "slope_cm-1_per_GPa": 4.3, "kinetic_energy_and_motion": "F 68%, S 32%; stretches Tb–F"}], "bulk_modulus_GPa": 117, "percent_change_of_axes_for_1_percent_of_volume": {"a": 0.32, "c": 0.37}}, "ground_state": {"method": "r²SCAN", "program": "our DFT code", "energy_above_hull_meV_per_atom": 0, "magnetic_order_without_4f_moments": "none"}, "notes_on_the_results": {"notes": ["A separate calculation of its harmonic spectrum, by frozen waves, found no imaginary mode at its own wavevectors."]}, "run_times": {"this_property": ["Our DFT code, r²SCAN relaxation in a fixed cell, 5 runs (6 atoms, 384 k-points): from 9 s (2 steps) to 12 s (4 steps) on 4 vCPUs (AMD EPYC), summing to 52 s.", "Our DFT code, r²SCAN DFPT Γ-point phonons with their ground state, 3 runs (6 atoms, 150 k-points): 80 to 84 s each on 4 vCPUs (Intel Xeon), summing to 4.1 min.", "Together these used 20 vCPU-minutes."]}}